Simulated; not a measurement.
{"formula": "Ti8V2Co", "space_group": "C2/m", "property": "relaxed structure and formation energy", "method": {"name": "r²SCAN", "program": "dft", "known_error": "On magnetic metals in our tests, it missed measured formation enthalpies by 0.08 eV per atom and volumes by 2% on average. Its competing phases and elements may have used any of our builds. Put on one zero, their energies agreed within 0.13 meV per atom in nine of ten, but about one magnetic run in fifty ended in another state."}, "notes": ["The hull is built from a list of measured and predicted phases of these elements, in the same method. Most of those were relaxed by a learned potential and then loosely by DFT, which in a few left the potential's cell as it was.", "In our tests the cohesive energies of 22 transition metals missed by 0.4 eV per atom on average, and a compound carries its elements' errors in proportion.", "The states at the Fermi level are averaged over about 0.1 eV.", "A label such as Ti1 counts that element's sites, in the structure's order.", "The formation energy is relative to ω-Ti (lower in r²SCAN than its usual form), bcc V and ferromagnetic fcc Co (lower in r²SCAN than its usual form).", "Our list of phases has no other structure of this formula, so none was compared.", "r²SCAN puts the magnetic metals Cr, Fe and Co too low in energy beside many of their compounds, so one that has been made can seem unstable, most of all where that element is among its competing phases. In our tests, the formation energies of CoSb, Co₂P, Zr₂Co, HfCo₂, FeGe, FeSi and Cr₃Si lay about 0.1 to 0.2 eV per atom above measured ones, but those of Pt's alloys with Cr or Fe (CrPt₃, FePt, FePt₃ and Fe₃Pt) lay about as far below.", "r²SCAN can give a metal moments that are too large, or that the real one lacks, and can choose the wrong order."], "structure": {"cell": {"a": 14.872, "b": 4.46, "c": 5.291, "beta": 90.96}, "sites": [["Ti", "4i", 0.0837, 0, 0.4142], ["Ti", "4i", 0.1705, 0, 0.9021], ["Ti", "4i", 0.3526, 0, 0.7906], ["Ti", "4i", 0.4549, 0, 0.2663], ["V", "4i", 0.2694, 0, 0.3498], ["Co", "2a", 0, 0, 0]], "relaxed_in": "r²SCAN", "before_relaxation": {"source": "a calculated one from the Alexandria database", "space_group": "C2/m", "cell": {"a": 14.223, "b": 4.316, "c": 5.744, "beta": 100.34}, "sites": [["Ti", "4i", 0.101, 0, 0.4581], ["Ti", "4i", 0.1632, 0, 0.9382], ["Ti", "4i", 0.3305, 0, 0.7711], ["Ti", "4i", 0.469, 0, 0.2491], ["V", "4i", 0.2895, 0, 0.3206], ["Co", "2a", 0, 0, 0]]}}, "values": {"formation_energy_eV_per_atom": -0.038, "energy_above_hull_meV_per_atom": 41, "cohesive_energy_eV_per_atom": 4.72, "band_gap_eV": 0.0, "states_at_fermi_level_per_eV_per_atom": 0.79, "unenhanced_sommerfeld_coefficient_mJ_per_K2_per_mol_of_atoms": 1.86, "density_g_per_cm3": 5.15, "volume_Å3_per_atom": 15.95, "magnetic_order": "antiferromagnetic", "kind_of_order_is_decided_in_this_method": true, "net_moment_μB_per_formula_unit": 0.0, "dimensions_of_bonding": 3, "is_polar": false, "nearest_neighbours_Å": {"Ti–Co": 2.5, "Ti–V": 2.62}, "neighbours": {"Ti1": "1 Co at 2.50 Å, 9 Ti at 2.66 to 3.03 Å and 3 V (1 at 2.79 and 2 at 3.35 Å)", "Ti2": "1 Co at 2.60 Å, 4 V (2 at 2.75, 1 at 2.77 and 1 at 3.29 Å) and 9 Ti (7 at 2.78 to 3.03 and 2 at 3.40 Å)", "Ti3": "4 V (1 at 2.62, 2 at 2.96 and 1 at 3.23 Å) and 8 Ti at 2.66 to 3.19 Å", "Ti4": "2 Co at 2.73 Å, 11 Ti at 2.79 to 3.19 Å and 1 V at 2.80 Å", "V": "12 Ti at 2.62 to 3.35 Å and 2 V at 2.80 Å", "Co": "8 Ti (2 at 2.50, 2 at 2.60 and 4 at 2.73 Å) [cube]"}, "lowest_mixture_of_other_formulas": [{"formula": "Ti", "share_of_atoms": 0.545}, {"formula": "TiV2", "space_group": "I4/mmm", "share_of_atoms": 0.273, "formation_energy_eV_per_atom": -0.016, "structure_is_from": "Alexandria"}, {"formula": "TiCo", "space_group": "Pm-3m", "share_of_atoms": 0.182, "formation_energy_eV_per_atom": -0.408, "structure_is_from": "the Materials Project"}], "energy_above_that_mixture_meV_per_atom": 41}, "notes_on_the_results": {"notes": ["DFT reaches this structure both by itself and after a learned potential has taken the relaxation's first steps. No distortion of lower symmetry was looked for, except any that an order of spins or orbitals brings, so the crystal may be unstable against one."]}, "run_times": {"relaxation_and_ground_state": ["The learned potential PET-OMat, first guess at the structure, which DFT may not use (11 atoms): 9 s on 4 vCPUs (AMD EPYC).", "r²SCAN single point, 2 runs (11 atoms, spin-polarised): 27 s (64 k-points) and 35 s (72 k-points) on 4 vCPUs (AMD EPYC).", "r²SCAN single point, 2 runs (spin-polarised, light settings): 27 s (11 atoms, 192 k-points) and 77 s (22 atoms, 96 k-points) on 16 vCPUs (AMD EPYC).", "r²SCAN relaxation, 11 runs (spin-polarised): from 8 s (11 atoms, 100 k-points, 2 steps) to 1.7 min (22 atoms, 120 k-points, 10 steps) on 16 vCPUs (AMD EPYC), summing to 9.9 min.", "r²SCAN single point, 2 runs (11 atoms, 192 k-points, light settings): 10 to 11 s each on 4 vCPUs (AMD EPYC).", "r²SCAN single point, 70 runs (spin-polarised): from 6 s (11 atoms, 192 k-points, light settings) to 98 s (22 atoms, 96 k-points, light settings) on 16 vCPUs (AMD EPYC), summing to 34 min.", "r²SCAN single point with band energies (22 atoms, 288 k-points, bands at 194 k-points, spin-polarised): 1.9 min on 16 vCPUs (AMD EPYC).", "Together these used 13 vCPU-hours."]}}